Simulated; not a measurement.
{"material": "amorphous Zr₅₇Hf₁₆Y₁₆Ti₁₁ oxide", "family": "amorphous high-κ oxides", "design": {"base": "Zr", "second": "Hf", "second_percent": 16, "third": "Ti", "third_percent": 11, "fourth": "Y", "fourth_percent": 16, "nitrogen": 0}, "nominal_atomic_percent": {"Hf": 5.48, "O": 65.75, "Ti": 3.77, "Y": 5.48, "Zr": 19.52}, "method": "The learned potential PET-MAD-S 1.6 cooled 6 melts of about 101 atoms (starting temperature 3500 to 4300 K) at 78 to 95 K/ps, with its pressure corrected to DFT's, to 45% of their starting temperature, and then to 300 K in a few ps. r²SCAN+rVV10 then relaxed each glass's atoms and volume at 0 K. Springs kept the hot anions from pairing. So fast a quench leaves more disorder than a real glass has, and the composition may really crystallise or unmix. VASP then calculated the cells in r²SCAN+rVV10 at one k-point, without spin. A cell counts as relaxed if no force is over 0.15 eV/Å. A learned potential proposes how the ions follow a strain or a field, and directions in which it slides are pinned. That can leave one cell's modulus a fifth too high. The moduli are Voigt's averages, an upper bound. Neighbours are counted within 1.32 times the cation's usual distance to its three nearest anions, and their means are over the cations. The mean bond length averages each kind of bond's median. The formation energy is from the elements' crystals and molecules, whose runs had their own cutoff and k-meshes, with no correction. The electrons' responses are plain r²SCAN's. The spectrum is of independent electrons on a finer mesh, with the empty bands raised by HSE06's shift. Tauc's line is fitted where α is 30,000 to 200,000 per cm, and no gap is given where it ends well below the cells' lowest transitions. The index is at 633 nm, from ε∞ in a finite field, with that spectrum's dispersion.", "check_against_measurements": {"summary": "Against measurements on dense films and bulk glasses of oxides and oxynitrides, this method's mean error, and its root-mean-square error in a change, were: density 1% low and 5% (45 cases); Young's modulus 18% low and 21% (29 cases); index 1% high and 3% (34 cases); dielectric constant κ 3% low and 37% (76 cases); Tauc gap 13% low and 23% (31 cases, and 1 with no value). Over amorphous materials of all sorts, they were 1% high and 2% for 50 bond lengths, and 1% high and 13% for 53 coordination numbers. No formation energy or thermal conductivity was compared.", "properties": {"density": {"bar": "met", "least_change_taken_as_resolved": "12%"}, "Young's modulus": {"bar": "missed, with an error in a change of 21% (23% among films), against a bar of 11% and 64% for predicting no change", "least_change_taken_as_resolved": "26%"}, "refractive index": {"bar": "missed, with an error in a change of 4.1% among films, against a bar of 3.5% and 19% for predicting no change", "least_change_taken_as_resolved": "7%"}, "dielectric constant κ": {"bar": "missed, with an error in a change of 37% (45% among films), against a bar of 15% and 90% for predicting no change", "least_change_taken_as_resolved": "57%"}, "Tauc gap": {"bar": "missed, with an error in a change of 23%, against a bar of 9% and 39% for predicting no change", "least_change_taken_as_resolved": "26%"}, "mean bond length": {"bar": "missed, with an error in a change of 2.7% among films, against a bar of 2% and 22% for predicting no change", "least_change_taken_as_resolved": "4%"}, "mean coordination number": {"bar": "missed, with an error in a change of 13% (15% among films), against a bar of 10% and 69% for predicting no change", "least_change_taken_as_resolved": "17%"}}}, "known_limit": "In the comparison with measurements, five of nine films with much La or Zr had a calculated κ of 1.6 to 1.8 times the measured one, though two of LaLuO₃ had a third too little. So a rise in κ that comes from adding either may not be real.", "density_g_per_cm3": {"mean": 6.028, "standard_error": 0.14, "cells": 6}, "youngs_modulus_gpa": {"mean": 137.052, "standard_error": 8.121, "cells": 6}, "refractive_index": {"mean": 2.186, "standard_error": 0.011, "cells": 4}, "static_dielectric_constant": {"mean": 24.079, "standard_error": 1.361, "cells": 4}, "tauc_gap_ev": {"mean": 4.627, "standard_error": 0.056, "cells": 4}, "mean_coordination": {"mean": 6.575, "standard_error": 0.126, "cells": 6}, "mean_bond_length_angstrom": {"mean": 2.152, "standard_error": 0.01, "cells": 6}, "formation_energy_ev_per_atom": {"mean": -3.687, "standard_error": 0.011, "cells": 6}, "reuss_lower_bound_on_youngs_modulus_gpa": 124.469, "neighbours": {"Hf": {"O": {"number": 6.424, "median_distance_angstrom": 2.111}}, "O": {"Hf": {"number": 0.534, "median_distance_angstrom": 2.111}, "Ti": {"number": 0.31, "median_distance_angstrom": 1.941}, "Y": {"number": 0.635, "median_distance_angstrom": 2.357}, "Zr": {"number": 1.95, "median_distance_angstrom": 2.129}}, "Ti": {"O": {"number": 5.591, "median_distance_angstrom": 1.941}}, "Y": {"O": {"number": 7.412, "median_distance_angstrom": 2.357}}, "Zr": {"O": {"number": 6.559, "median_distance_angstrom": 2.129}}}, "spectrum": {"note": "Near and below the gap it includes the defect states that so fast a quench leaves.", "photon_energy_ev": [3.6, 4.1, 4.6, 5.1, 5.6, 6.1, 6.6, 7.1, 7.6], "epsilon_2": [0.0, 0.0, 0.016, 0.279, 1.111, 1.944, 3.182, 4.505, 5.364]}, "notes_on_the_results": {"remarks": ["HSE06's highest filled and lowest empty levels at Γ, which may be a defect's, lie 4.67, 4.78, 4.56, 4.58 eV apart in the cells. It puts the six levels on each side of the gap 1.23 eV further apart, on average, than r²SCAN does.", "Tauc's line is fitted to the cells' mean r²SCAN spectrum of independent electrons, raised by that much, where α is 30,000 to 200,000 cm⁻¹. α first reaches 10,000 cm⁻¹ at 4.90 eV and 100,000 cm⁻¹ at 5.55 eV.", "The cells' own indices are 2.165, 2.195, 2.171, 2.212, and those cells' mean density is 6.093 g/cm³."]}, "run_times": ["melt and quench on the learned potential PET-MAD-S 1.6 (with VASP's single points, to correct its pressure), 6 runs (97 to 102 atoms): 4,661 to 7,322 s each on 4 vCPUs (AMD EPYC, Intel Xeon).", "r²SCAN+rVV10 relaxation in VASP, 6 runs (97 to 102 atoms): 343 to 780 s each on 16 vCPUs (AMD EPYC, Intel Xeon).", "r²SCAN response to a field in VASP, 4 runs (97 to 102 atoms): 1,155 to 2,263 s each on 16 vCPUs (AMD EPYC, Intel Xeon).", "r²SCAN+rVV10 force constants in VASP, 4 runs (97 to 102 atoms): 573 to 798 s each on 16 vCPUs (AMD EPYC, Intel Xeon).", "r²SCAN+rVV10 elastic constants in VASP, 6 runs (97 to 102 atoms): 1,138 to 1,783 s each on 16 vCPUs (AMD EPYC).", "HSE06 levels in VASP, 4 runs (97 to 102 atoms): 204 to 408 s each on 16 vCPUs (AMD EPYC, Intel Xeon).", "r²SCAN optical spectrum in VASP, 4 runs (97 to 102 atoms): 878 to 2,916 s each on 16 vCPUs (AMD EPYC, Intel Xeon)."]}